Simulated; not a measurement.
{"series": "elimination from an adsorbed fragment, as the face changes (reaction: SiH₂Cl* → SiH* + HCl(g); crystal: Ge; cover of the other sites: H)", "what_changes": "the face", "about": "These values are gathered from the members' own records, and the series may have further members that aren't given here. A pair of members is compared in the methods that have both. The methods disagree on it if two put it in opposite orders, each by more than any stated margin, and it's otherwise too close to tell if one is within that margin. Signs are counted likewise. A percentage is null where the mean size is within the margin. Agreement between methods doesn't show that they're right.", "quantities": [{"quantity": "the barrier from the lowest earlier minimum on the surface to the saddle, in eV", "methods_and_checks": ["Plane-wave PAW DFT on slabs in the DFT code, with no zero-point terms. A learned potential proposed the structures, r²SCAN+rVV10 converged them, and any other method is a single point on those. This sort of step hasn't been checked against measurements. Where 17 of our saddles' energies from the gas were set against experiments, mostly for small molecules on silicon and metals, r²SCAN+rVV10 was off by 0.38 eV on average (70% of their mean size), and too low in 16. On the same structures the error was 0.30 eV (55%) in rev-vdW-DF2, 0.28 eV (51%) in RPBE. RPBE has no dispersion term, so can put a state that dispersion binds, as it does a large adsorbed molecule, far too high. The methods' agreement is therefore also counted without it. A value “on a cluster” is a hybrid's on the slab, corrected to the named method on a cluster that is cut from it, and so isn't independent of that hybrid's."], "members": [{"member": "(001)-2×1, at the two atoms of one dimer (Ge–SiH₂Cl and Ge–H)", "r²SCAN+rVV10": 2.88, "CCSD(T) on a cluster": 3.22, "HSE06-D3(BJ)": 2.94, "rev-vdW-DF2": 2.64, "RPBE": 2.74, "ωB97M-V": 3.24}, {"member": "(110), at two bonded surface atoms (Ge–SiH₂Cl and Ge–H)", "r²SCAN+rVV10": 2.62, "CCSD(T) on a cluster": 3.19, "HSE06-D3(BJ)": 2.73, "rev-vdW-DF2": 2.29, "RPBE": 2.29, "ωB97M-V": 3.21}], "agreement": {"margin": 0.03, "all methods but CCSD(T) on a cluster and RPBE": {"on_each_member's_sign": {"agree": 2, "disagree": 0}, "on_each_pair's_order": {"agree": 0, "disagree": 0, "too_close_to_tell": 1}}, "all methods": {"on_each_member's_sign": {"agree": 2, "disagree": 0}, "on_each_pair's_order": {"agree": 0, "disagree": 0, "too_close_to_tell": 1}}, "HSE06-D3(BJ) against r²SCAN+rVV10": {"on_each_member's_sign": {"agree": 2, "disagree": 0}, "on_each_pair's_order": {"agree": 1, "disagree": 0}, "mean_difference": 0.085, "mean_absolute_difference_as_percent_of_the_mean_size": 3.1, "mean_absolute_difference_in_changes_between_members_as_percent_of_their_mean_size": 19.2}, "rev-vdW-DF2 against r²SCAN+rVV10": {"on_each_member's_sign": {"agree": 2, "disagree": 0}, "on_each_pair's_order": {"agree": 1, "disagree": 0}, "mean_difference": -0.285, "mean_absolute_difference_as_percent_of_the_mean_size": 10.4, "mean_absolute_difference_in_changes_between_members_as_percent_of_their_mean_size": 34.6}, "ωB97M-V against r²SCAN+rVV10": {"on_each_member's_sign": {"agree": 2, "disagree": 0}, "on_each_pair's_order": {"agree": 0, "disagree": 0, "too_close_to_tell": 1}, "mean_difference": 0.475, "mean_absolute_difference_as_percent_of_the_mean_size": 17.3, "mean_absolute_difference_in_changes_between_members_as_percent_of_their_mean_size": 88.5}, "CCSD(T) on a cluster against r²SCAN+rVV10": {"on_each_member's_sign": {"agree": 2, "disagree": 0}, "on_each_pair's_order": {"agree": 0, "disagree": 0, "too_close_to_tell": 1}, "mean_difference": 0.455, "mean_absolute_difference_as_percent_of_the_mean_size": 16.5, "mean_absolute_difference_in_changes_between_members_as_percent_of_their_mean_size": 88.5}, "RPBE against r²SCAN+rVV10": {"on_each_member's_sign": {"agree": 2, "disagree": 0}, "on_each_pair's_order": {"agree": 1, "disagree": 0}, "mean_difference": -0.235, "mean_absolute_difference_as_percent_of_the_mean_size": 8.5, "mean_absolute_difference_in_changes_between_members_as_percent_of_their_mean_size": 73.1}}}, {"quantity": "the largest rise on the whole way from the reactants to the products, any desorption included, in eV", "methods_and_checks": ["Plane-wave PAW DFT on slabs in the DFT code, with no zero-point terms. A learned potential proposed the structures, r²SCAN+rVV10 converged them, and any other method is a single point on those. This sort of step hasn't been checked against measurements. Where 17 of our saddles' energies from the gas were set against experiments, mostly for small molecules on silicon and metals, r²SCAN+rVV10 was off by 0.38 eV on average (70% of their mean size), and too low in 16. On the same structures the error was 0.30 eV (55%) in rev-vdW-DF2, 0.28 eV (51%) in RPBE. RPBE has no dispersion term, so can put a state that dispersion binds, as it does a large adsorbed molecule, far too high. The methods' agreement is therefore also counted without it. A value “on a cluster” is a hybrid's on the slab, corrected to the named method on a cluster that is cut from it, and so isn't independent of that hybrid's."], "members": [{"member": "(001)-2×1, at the two atoms of one dimer (Ge–SiH₂Cl and Ge–H)", "r²SCAN+rVV10": 2.88, "CCSD(T) on a cluster": 3.22, "HSE06-D3(BJ)": 2.94, "rev-vdW-DF2": 2.64, "RPBE": 2.74, "ωB97M-V": 3.24}, {"member": "(110), at two bonded surface atoms (Ge–SiH₂Cl and Ge–H)", "r²SCAN+rVV10": 2.82, "CCSD(T) on a cluster": 3.19, "HSE06-D3(BJ)": 2.79, "rev-vdW-DF2": 2.43, "RPBE": 2.29, "ωB97M-V": 3.21}], "agreement": {"margin": 0.03, "all methods but CCSD(T) on a cluster and RPBE": {"on_each_member's_sign": {"agree": 2, "disagree": 0}, "on_each_pair's_order": {"agree": 0, "disagree": 0, "too_close_to_tell": 1}}, "all methods": {"on_each_member's_sign": {"agree": 2, "disagree": 0}, "on_each_pair's_order": {"agree": 0, "disagree": 0, "too_close_to_tell": 1}}, "HSE06-D3(BJ) against r²SCAN+rVV10": {"on_each_member's_sign": {"agree": 2, "disagree": 0}, "on_each_pair's_order": {"agree": 1, "disagree": 0}, "mean_difference": 0.015, "mean_absolute_difference_as_percent_of_the_mean_size": 1.6, "mean_absolute_difference_in_changes_between_members_as_percent_of_their_mean_size": 150.0}, "rev-vdW-DF2 against r²SCAN+rVV10": {"on_each_member's_sign": {"agree": 2, "disagree": 0}, "on_each_pair's_order": {"agree": 1, "disagree": 0}, "mean_difference": -0.315, "mean_absolute_difference_as_percent_of_the_mean_size": 11.1, "mean_absolute_difference_in_changes_between_members_as_percent_of_their_mean_size": 250.0}, "ωB97M-V against r²SCAN+rVV10": {"on_each_member's_sign": {"agree": 2, "disagree": 0}, "on_each_pair's_order": {"agree": 0, "disagree": 0, "too_close_to_tell": 1}, "mean_difference": 0.375, "mean_absolute_difference_as_percent_of_the_mean_size": 13.2, "mean_absolute_difference_in_changes_between_members_as_percent_of_their_mean_size": 50.0}, "CCSD(T) on a cluster against r²SCAN+rVV10": {"on_each_member's_sign": {"agree": 2, "disagree": 0}, "on_each_pair's_order": {"agree": 0, "disagree": 0, "too_close_to_tell": 1}, "mean_difference": 0.355, "mean_absolute_difference_as_percent_of_the_mean_size": 12.5, "mean_absolute_difference_in_changes_between_members_as_percent_of_their_mean_size": 50.0}, "RPBE against r²SCAN+rVV10": {"on_each_member's_sign": {"agree": 2, "disagree": 0}, "on_each_pair's_order": {"agree": 1, "disagree": 0}, "mean_difference": -0.335, "mean_absolute_difference_as_percent_of_the_mean_size": 11.8, "mean_absolute_difference_in_changes_between_members_as_percent_of_their_mean_size": 650.0}}}, {"quantity": "the reaction energy, in eV", "methods_and_checks": ["Plane-wave PAW DFT on slabs in the DFT code, with no zero-point terms. A learned potential proposed the structures, r²SCAN+rVV10 converged them, and any other method is a single point on those. This sort of step hasn't been checked against measurements. Where 17 of our saddles' energies from the gas were set against experiments, mostly for small molecules on silicon and metals, r²SCAN+rVV10 was off by 0.38 eV on average (70% of their mean size), and too low in 16. On the same structures the error was 0.30 eV (55%) in rev-vdW-DF2, 0.28 eV (51%) in RPBE. RPBE has no dispersion term, so can put a state that dispersion binds, as it does a large adsorbed molecule, far too high. The methods' agreement is therefore also counted without it. A value “on a cluster” is a hybrid's on the slab, corrected to the named method on a cluster that is cut from it, and so isn't independent of that hybrid's."], "members": [{"member": "(001)-2×1, at the two atoms of one dimer (Ge–SiH₂Cl and Ge–H)", "r²SCAN+rVV10": 2.8, "CCSD(T) on a cluster": 2.78, "HSE06-D3(BJ)": 2.71, "rev-vdW-DF2": 2.54, "RPBE": 2.46, "ωB97M-V": 2.79}, {"member": "(110), at two bonded surface atoms (Ge–SiH₂Cl and Ge–H)", "r²SCAN+rVV10": 2.82, "CCSD(T) on a cluster": 3.05, "HSE06-D3(BJ)": 2.79, "rev-vdW-DF2": 2.43, "RPBE": 2.19, "ωB97M-V": 3.05}], "agreement": {"margin": 0.03, "all methods but CCSD(T) on a cluster and RPBE": {"on_each_member's_sign": {"agree": 2, "disagree": 0}, "on_each_pair's_order": {"agree": 0, "disagree": 1}}, "all methods": {"on_each_member's_sign": {"agree": 2, "disagree": 0}, "on_each_pair's_order": {"agree": 0, "disagree": 1}}, "HSE06-D3(BJ) against r²SCAN+rVV10": {"on_each_member's_sign": {"agree": 2, "disagree": 0}, "on_each_pair's_order": {"agree": 0, "disagree": 0, "too_close_to_tell": 1}, "mean_difference": -0.06, "mean_absolute_difference_as_percent_of_the_mean_size": 2.1, "mean_absolute_difference_in_changes_between_members_as_percent_of_their_mean_size": null}, "rev-vdW-DF2 against r²SCAN+rVV10": {"on_each_member's_sign": {"agree": 2, "disagree": 0}, "on_each_pair's_order": {"agree": 0, "disagree": 0, "too_close_to_tell": 1}, "mean_difference": -0.325, "mean_absolute_difference_as_percent_of_the_mean_size": 11.6, "mean_absolute_difference_in_changes_between_members_as_percent_of_their_mean_size": null}, "ωB97M-V against r²SCAN+rVV10": {"on_each_member's_sign": {"agree": 2, "disagree": 0}, "on_each_pair's_order": {"agree": 0, "disagree": 0, "too_close_to_tell": 1}, "mean_difference": 0.11, "mean_absolute_difference_as_percent_of_the_mean_size": 4.3, "mean_absolute_difference_in_changes_between_members_as_percent_of_their_mean_size": null}, "CCSD(T) on a cluster against r²SCAN+rVV10": {"on_each_member's_sign": {"agree": 2, "disagree": 0}, "on_each_pair's_order": {"agree": 0, "disagree": 0, "too_close_to_tell": 1}, "mean_difference": 0.105, "mean_absolute_difference_as_percent_of_the_mean_size": 4.4, "mean_absolute_difference_in_changes_between_members_as_percent_of_their_mean_size": null}, "RPBE against r²SCAN+rVV10": {"on_each_member's_sign": {"agree": 2, "disagree": 0}, "on_each_pair's_order": {"agree": 0, "disagree": 0, "too_close_to_tell": 1}, "mean_difference": -0.485, "mean_absolute_difference_as_percent_of_the_mean_size": 17.3, "mean_absolute_difference_in_changes_between_members_as_percent_of_their_mean_size": null}}}]}